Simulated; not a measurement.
{"formula": "AgBiSCl2", "space_group": "Cmcm", "property": "point defect", "of": {"defect": "Bi vacancy"}, "method": {"name": "r²SCAN supercell at one k-point, searched from several starting structures in PBEsol, corrected for its size, and set against HSE06's band edges", "program": "VASP 6.6.1, with our DFT code for the band edges and the permittivity, and pydefect 0.10.1 for the correction", "known_error": "This sort of defect wasn't checked systematically, but donors' levels deeper than 0.1 eV were 0.4 eV from measured ones on average, and anion vacancies' 0.6 eV, and localised holes were up to 0.8 eV too deep; formation energies were 0.5 eV off for Schottky and Frenkel pairs, nearly all in halides, and a like calculation of neutral oxygen vacancies was 0.8 eV off."}, "notes": ["At a charge of −1 or above, the vacancy's holes can bond the anions around it in many ways. So further starting structures brought those anions together, or moved one towards the empty site. The most promising new structures, if any, were also relaxed in r²SCAN, and count where it finds them clearly lower. A still lower one isn't ruled out.", "The remaining notes are on the crystal's structure and ground state.", "r²SCAN puts Cu's and Ag's filled d levels too high, so such a compound's gap is typically 1 to 2 eV too narrow, and can close.", "With spin–orbit coupling a gap in r²SCAN is usually too narrow, so it needn't be nearer the real one than the gap without."], "caution": "Some of these results are doubtful; see the notes after them.", "values": {"host_band_gap_eV": 1.96, "stable_charges": null, "transition_levels": [{"charges": "0/-2", "above_valence_band_eV": null, "below_conduction_band_eV": null}, {"charges": "-2/-3", "above_valence_band_eV": 0.51, "below_conduction_band_eV": 1.45, "kind": "hole localised at the defect"}], "formation_energy_with_fermi_level_at_valence_band_top_eV": {"+1": 2.0, "0": null, "-1": 2.98, "-2": 3.35, "-3": 3.87}, "formation_energy_with_fermi_level_in_mid_gap_eV": 0.92, "growth_for_these_energies": {"favours_the_defect": "most", "chemical_potentials_from_elements_at_0_K_eV": {"Bi": -1.2}, "in_equilibrium_with": ["Cl₂ gas at 1000 K and 1 bar", "solid AgS₂ (structure by analogy)", "solid Ag₂S from the Materials Project"]}, "opposite_growth": {"chemical_potentials_from_elements_at_0_K_eV": {"Bi": -0.23}, "in_equilibrium_with": ["elemental Ag", "solid BiCl₃ from our own calculations", "solid BiSCl from the Materials Project"], "adds_to_formation_energy_eV": 0.97}, "unpaired_electrons": {"-2": 1, "-3": 0}}, "structure": {"cell": {"a": 4.022, "b": 13.846, "c": 8.741}, "sites": [["Ag", "4a", 0, 0, 0], ["Bi", "4c", 0, 0.2911, 0.25], ["S", "4c", 0, 0.9186, 0.25], ["Cl", "8f", 0, 0.3427, 0.5614]], "relaxed_in": "r²SCAN", "starting_structure": "a measured one from the Crystallography Open Database"}, "ground_state": {"method": "r²SCAN", "program": "our DFT code", "energy_above_hull_meV_per_atom": 0, "magnetic_order": "none"}, "notes_on_the_results": {"notes": ["Charges from +1 to −3 were calculated, in a supercell of 50 atoms whose images lie 11.3 Å apart. There, at one mean-value k-point, away from Γ, VASP relaxed 27 defect structures with PBEsol, and then, with r²SCAN, the best at each charge that the defect held. A relaxation stops, often at its first step in the second functional, once it is predicted to gain under 4 meV more in the first or 8 meV in the second, and that gain is counted. One that runs out of steps may have up to 50 meV left. The size correction (after Kumagai and Oba) uses a static permittivity taken as 14 to 166 by axis. In our DFT code's perturbation theory with r²SCAN a polar vibration is too near zero in frequency to fix the permittivity, and that vibration is taken as real and very soft.", "Aligned by the mean electrostatic potential, HSE06's valence-band top lies 0.55 eV below r²SCAN's, and its conduction-band bottom 0.13 eV above r²SCAN's, whose gap is 1.28 eV with the supercell's settings. These values leave out spin–orbit coupling, which narrows the ground state's gap by 0.39 eV. Unless it is said below, a deep level stays put while those edges move, so its depth changes by that edge's shift.", "The level (0/−2) isn't settled: at a charge of 0, its hole might trap itself in so polar a crystal, and no distortion that would trap it was calculated. At the level (−2/−3) the hole is localised on a single Ag (one with 2 Cl and 2 S neighbours). Its energy is taken from the orbital that it empties, in the distorted cell with that orbital filled, since r²SCAN would spread it out, and moves with the valence-band top from r²SCAN to HSE06. In our tests holes that spread this far over their neighbours came out 0.2 to 0.3 eV too deep in a cell of the usual size.", "At a charge of −3, its 2 nearest S (at first 2.68 Å away) move about 0.05 Å inwards, and its 6 nearest Cl (at first 2.81 to 3.19 Å away) move about 0.1 Å outwards. At a charge of +1, one S atom nearby moves 2.6 Å, into the empty site, and then has 1 S at 2.04 Å and 2 Cl at 2.37 to 2.47 Å. At a charge of −2 the defect has the localised hole. 41% of its orbital is on one Ag, with 19% in all on two S and 7% on another Ag, up to 4.3 Å away. The first Ag's 2 bonds to S, of 2.41 to 2.46 Å, lengthen by between 0.01 and 0.04 Å, and its 2 bonds to Cl, of 2.92 to 2.98 Å, shorten by between 0.11 and 0.23 Å.", "At a charge of −1 it or the atoms near it can rearrange, but the best such structure that was found misses being stable by 0.08 eV where it comes nearest: one S atom nearby moves 1.7 Å, and then has 1 S at 2.09 Å and 2 Ag at 2.51 Å.", "The following capture's numbers are only for information, and aren't settled, since the carrier is loosely trapped, and in GaN such a one's emission came out 0.8 eV too low. At a charge of −2 the defect can capture an electron from the conduction-band bottom, which frees 1.45 eV. The atoms then move, by 5.4 amu^½ Å in mass-weighted distance, and give 0.53 eV to phonons, so the emission peaks at 0.92 eV. Of that relaxation, 0.23 eV is the correction for the cell's size, mostly for the ions' polarisation beyond it. The motion and its forces are only those within the cell. By the forces that set off that motion, the phonons' mean energy is 20 meV, and so the Huang–Rhys factor is 26. That makes the band 0.24 eV wide at half its height in the cold, and 0.40 eV at 300 K. The two states' parabolas cross 0.40 eV up, which is the classical barrier to capture without light. Any error in HSE06's gap passes into these energies.", "These further numbers aren't settled. A state at a charge of 0 isn't counted, since this method can't put a further, loosely held hole on the same footing as the trapped first one. If it is counted, then by r²SCAN's own states, at +1, 0, −1 and −3, without the trapped one, (+1/0) lies 0.25 eV above the valence-band top, (0/−3) lies 0.54 eV above the valence-band top and the metastable (0/−1) lies 0.73 eV above the valence-band top.", "By this method a hole also traps itself in the perfect crystal, by perhaps 0.19 eV, so no more than the rest of its depth binds it to the defect. Whether a charge more positive than 0 is stable isn't known, since that turns on an energy that this method can't give.", "These numbers aren't settled, and are only for information. The charges that came out stable are +1, −2 and −3. With the Fermi level at the valence-band top, the formation energy came out at 2.98 eV or less at a charge of 0. A bound isn't a run's energy, but that of the next charge with a weakly bound carrier added. Counted from the valence-band top, the runs put the level (+1/−2) at 0.45 eV.", "Cl₂ is taken as no richer than at 1000 K and 1 bar, and all else is at 0 K. With the Fermi level less than 0.67 eV below the conduction-band bottom its energy is below zero, so it would form until it had pushed the Fermi level back.", "No charge more positive than +1 was calculated, though one was stable low in the gap for most such vacancies that we took further, so a level may be missing. At a charge of +1 it has in effect become S on Bi's site beside a vacancy of S. No barrier to that change was calculated, so a plain vacancy may persist, with other levels. Only the nearest neighbours are listed, so longer bonds may be left out."]}, "run_times": {"this_property": ["Our DFT code, r²SCAN single point, 2 runs (10 atoms): 8 s (40 k-points) and 18 s (162 k-points) on 4 vCPUs (AMD EPYC).", "Our DFT code, HSE06 single point with band energies (10 atoms, 81 k-points, bands at 2 k-points): 68 s on 16 vCPUs (AMD EPYC).", "Our DFT code, r²SCAN single point with band energies (10 atoms, 96 k-points, bands at 4 k-points): 12 s on 4 vCPUs (Intel Xeon).", "Our DFT code, r²SCAN DFPT Γ-point phonons, permittivity and Born charges with their ground state (10 atoms, 120 k-points, further k-points of its own for the field's response): 61 s on 16 vCPUs (AMD EPYC).", "Our DFT code, r²SCAN DFPT Γ-point phonons with their ground state (10 atoms, 400 k-points): 73 s on 16 vCPUs (AMD EPYC).", "pydefect, finite-size charge corrections, 37 runs: 2 to 4 s each on 4 vCPUs, summing to 86 s.", "Its runs, timed or not, include those on the perfect crystal, and any on an element, but not those behind its hull of competing phases."]}}